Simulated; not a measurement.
{"molecule": "MnF2", "what": "How manganese difluoride ionises, takes up an electron and breaks into ions, in the gas", "formula": "F2Mn", "about": "Each species is calculated as one molecule in vacuum, in its lowest form found. Molecules are chosen to fill series, and some have never been made.", "series": ["The ions of MF2, in the gas", "The ions of MnFX, in the gas", "The ions of MnX2, in the gas", "The ions of MnCp₂₋ₙFₙ, in the gas", "The ions of Mn(EtCp)₂₋ₙFₙ, in the gas", "The ions of MnFₙ, in the gas", "Ions by the loss of F from MF2, in the gas", "Ions by the loss of F from MnFX, in the gas", "Ions by the loss of X from MnFX, in the gas", "Ions by the loss of X from MnX2, in the gas", "Ions by the loss of F from MnFₙ, in the gas"], "method": {"program": "PySCF 2.15.1, with density fitting. Our own code converges most of its orbitals, by direct minimisation, moves the atoms, and does some of its sums in a faster order.", "structures": "Relaxed in ωB97X-D3(BJ) and def2-TZVP (def2-SVP on C and H past 12 atoms), with core potentials beyond Kr, and with diffuse s and p functions for an anion. Differences of its forces gave the harmonic vibrations. Hirshfeld's charges and spins rest on spherical, spin-restricted Hartree–Fock atoms in their ground configurations, with fractional fillings.", "search": "A neutral's shapes, conformers and spins were searched with the learned potential OrbMol-v2, and then with DFT. Each ion was relaxed in its likely spins, first in def2-SVP, from the neutral's structure, from forms that the potential proposed and, with up to 8 atoms, from stretched and bent ones. It's the lowest form that any start reached, even if its bonds changed. Other isomers weren't searched for, and may lie lower.", "energies": "Differences of single points on those structures, with all electrons and scalar relativity (X2C), in x2c-TZVPPall with diffuse s, p and d functions (on H, x2c-TZVPall with a diffuse s). Each electronic state is the lowest found in ωB97X-D3(BJ), and the other methods start from it. Open shells are unrestricted, and so is a singlet where that was found to lower it. The main method is ωB97M-V, whose VV10 term is added after convergence, and B2GP-PLYP is a double hybrid. Each species has the spin that is lowest in ωB97M-V, unless all three other functionals put another lower. PBE0, and r²SCAN more so, tend to spread a hole or an extra electron too widely, which makes such ions too stable. An anion counts only if it holds its electron, in ωB97M-V and at its own structure, since the energy of one that doesn't depends on the basis.", "CCSD(T)": "On BHandHLYP's determinant of the same state, in x2c-QZVPPall with diffuse s to f functions (on H, x2c-TZVPPall with diffuse s and p). The empty orbitals are cut to the natural ones with fillings over about 10⁻⁴, and MP2 adds the rest. The valence is correlated, with the outer core of groups 1 to 12 and the filled d shell of groups 13 and 14. It isn't extrapolated to a complete basis.", "shared_terms": "Every method's value includes the same spin–orbit shift, from two-component X2C with Boettger's screening, in a split-valence basis, with 30% exact and 70% non-collinear Slater exchange, whose spin part is scaled where a transition metal's spin would otherwise change. In tests that scaling itself lowered a state by up to 0.14 eV (2% of an ionisation energy), and which states had it isn't recorded. The shift can also miss much of a degenerate level's lowering, which matters most in small radicals of heavy metals. Adiabatic values and thresholds are for 0 K, with the same unscaled zero-point energies. Vertical ones have none. An affinity is positive where the anion lies below the neutral.", "neutrals_whose_search_was_refined_in_PBE0-D3(BJ)_in_dft": ["MnF2", "MnF"]}, "checks_against_measurements": ["On 24 measured vertical ionisation energies of transition metals' compounds (d⁰ and d¹⁰ halides and oxides, metallocenes and two carbonyls), ωB97M-V is off by a mean of 0.22 eV (2.3%), which passes the limit of 5% that was set beforehand, as do its trends. It had no case like this one, so this counts as unchecked.", "On 23 measured adiabatic ionisation energies of transition metals' compounds (small oxides, carbonyls, Cp compounds and three monofluorides), ωB97M-V is off by a mean of 0.22 eV (2.9%), which passes the limit of 5% that was set beforehand, as do its trends. It had no case like this one, so this counts as unchecked.", "On 36 measured adiabatic electron affinities of transition metals' compounds (mostly oxides and carbonyls, with only two halides), ωB97M-V is off by a mean of 0.20 eV (9.8%), which passes the limit of 12% that was set beforehand, as do its trends. It had no case like this one, so this counts as unchecked.", "On 14 measured vertical detachment energies (two thirds of them of metal halides' closed-shell anions), ωB97M-V is off by a mean of 0.13 eV (2.7%), but that is too few to judge. It gave no value for 1 more. Its mean signed error is -2.0%, and its largest is 0.22 eV. Its differences between related molecules are 17% off, and 5 of the 5 that are clearly not zero have the right sign. The other methods' mean errors are PBE0-D3(BJ) 11.1% on 14, r²SCAN-D4 15.0% on 14, B2GP-PLYP-D3(BJ) 5.4% on 14, CCSD(T) 1.2% on 14.", "On 16 measured thresholds of dissociative ionisation (of halomethanes, three hydrides and three carbonyls), ωB97M-V is off by a mean of 0.25 eV (2.1%), which passes the limit of 3% that was set beforehand, as do its trends. It had no case like this one, so this counts as unchecked.", "Vertical affinities and the other thresholds have no check of their own."], "check_of_the_search": "120 of these molecules, of up to 25 atoms, were drawn at random and calculated again from other starts, with twice the search. Of 63 main-group ones, 59 kept their ionisation energies and adiabatic affinity within 0.05 eV (about 0.5% of an ionisation energy), and in 1 a value changed by over 0.2 eV or only one search found the ion. Of 57 with a transition metal, 54 kept their ionisation energies and adiabatic affinity within 0.05 eV (about 0.5% of an ionisation energy), and in none a value changed by over 0.2 eV or only one search found the ion.", "check_in_a_second_code": "Psi4 1.11 repeated ωB97M-V's single points for 56 small molecules drawn at random, from its own first guess and with no search for the electronic state. Of 99 adiabatic ionisation energies and affinities, 88 agree within 0.02 eV (about 0.2% of an ionisation energy, or 1% of an affinity), and 9 differ by over 0.1 eV. In 8 of those Psi4's total energies are the higher, as they would be if it stopped in a higher state. The median difference is 0.3 meV. ", "doubts": ["Some of these results are doubtful; see the notes after them."], "ionisation": {"vertical_ionisation_energy": {"eV": {"ωB97M-V": 11.6, "PBE0-D3(BJ)": 11.6, "r²SCAN-D4": 11.27, "B2GP-PLYP-D3(BJ)": 11.81, "CCSD(T)": 11.9}, "agreement": "They agree on its sign, and span 0.63 eV (5% of ωB97M-V's).", "of_which_eV": {"spin–orbit": 0.0}}, "adiabatic_ionisation_energy": {"eV": {"ωB97M-V": 11.13, "PBE0-D3(BJ)": 11.07, "r²SCAN-D4": 10.67, "B2GP-PLYP-D3(BJ)": 11.32, "CCSD(T)": 11.34}, "agreement": "They agree on its sign, and span 0.67 eV (6% of ωB97M-V's).", "of_which_eV": {"zero-point": 0.02, "spin–orbit": 0.0}}, "the_ion's_relaxation_from_the_neutral's_structure_in_ωB97M-V_eV": -0.49, "the_orbital_that_is_emptied_in_ωB97M-V": {"percent_on": {"Mn 3d": 51, "Mn 4s": 27, "F 2p": 20}, "rms_radius_Å": 1.3, "without_that_electron_it_is_a": "quintet"}}, "attachment": {"vertical_electron_affinity": {"eV": {"ωB97M-V": 1.21, "PBE0-D3(BJ)": 0.96, "r²SCAN-D4": 0.99, "B2GP-PLYP-D3(BJ)": 0.9, "CCSD(T)": 0.99}, "agreement": "They agree on its sign, and span 0.31 eV (26% of ωB97M-V's).", "of_which_eV": {"spin–orbit": 0.0}}, "adiabatic_electron_affinity": {"eV": {"ωB97M-V": 1.24, "PBE0-D3(BJ)": 0.97, "r²SCAN-D4": 0.99, "B2GP-PLYP-D3(BJ)": 0.94, "CCSD(T)": 1.0}, "agreement": "They agree on its sign, and span 0.30 eV (24% of ωB97M-V's).", "of_which_eV": {"zero-point": 0.01, "spin–orbit": 0.0}}, "anion's_vertical_detachment_energy": {"eV": {"ωB97M-V": 1.28, "PBE0-D3(BJ)": 1.03, "r²SCAN-D4": 1.06, "B2GP-PLYP-D3(BJ)": 0.97, "CCSD(T)": 1.05}, "agreement": "They agree on its sign, and span 0.31 eV (24% of ωB97M-V's).", "of_which_eV": {"spin–orbit": 0.0}}, "the_ion's_relaxation_from_the_neutral's_structure_in_ωB97M-V_eV": -0.02, "the_extra_electron's_orbital_in_the_relaxed_anion_in_ωB97M-V": {"percent_on": {"Mn 4s": 68, "Mn 3d": 25, "beyond the free atoms' filled and partly filled shells": 7}, "rms_radius_Å": 2.2, "without_that_electron_it_is_a": "sextet"}}, "breaking": {"a_threshold_is": "The least energy that an electron has to bring, for two parts at rest in their lowest forms. An ion can appear later than that, since no barrier or rate of breaking is calculated, and attachment happens only at the molecule's resonances, which aren't calculated either. A negative threshold means that the step gives out energy. To break a bond into neutrals or an ion pair, an electron usually has to excite the molecule first, which can take several eV more than the energy given. Only the breaks that are listed were calculated, and another, such as one within a ligand or the loss of H2 or HX, may need less.", "breaks": [{"parts": [{"species": "MnF", "name": "manganese monofluoride", "spins": {"MnF": "septet", "MnF⁺": "sextet", "MnF⁻": "sextet"}, "in_ωB97M-V_eV": {"adiabatic ionisation energy": 7.92, "adiabatic electron affinity": 1.33}}, {"species": "F", "name": "fluorine atom", "spins": {"F": "doublet", "F⁺": "triplet", "F⁻": "singlet"}, "in_ωB97M-V_eV": {"adiabatic ionisation energy": 17.43, "adiabatic electron affinity": 3.34}}], "thresholds": [{"bond dissociation energy at 0 K": "MnF2 → MnF + F", "eV": {"ωB97M-V": 5.58, "PBE0-D3(BJ)": 5.42, "r²SCAN-D4": 5.54, "B2GP-PLYP-D3(BJ)": 5.53, "CCSD(T)": 5.59}, "agreement": "They agree on its sign, and span 0.17 eV (3% of ωB97M-V's).", "of_which_eV": {"zero-point": -0.06, "spin–orbit": 0.0}}, {"dissociative ionisation": "e⁻ + MnF2 → MnF⁺ + F + 2 e⁻", "eV": {"ωB97M-V": 13.51, "PBE0-D3(BJ)": 13.47, "r²SCAN-D4": 13.67, "B2GP-PLYP-D3(BJ)": 13.52, "CCSD(T)": 13.65}, "agreement": "They agree on its sign, and span 0.20 eV (1% of ωB97M-V's).", "of_which_eV": {"zero-point": -0.05, "spin–orbit": 0.0}, "dissociation_energy_of_MnF2⁺_into_these_in_ωB97M-V_eV": 2.38}, {"dissociative ionisation": "e⁻ + MnF2 → MnF + F⁺ + 2 e⁻", "eV": {"ωB97M-V": 23.01, "PBE0-D3(BJ)": 22.85, "r²SCAN-D4": 23.07, "B2GP-PLYP-D3(BJ)": 22.9, "CCSD(T)": 22.92}, "agreement": "They agree on its sign, and span 0.22 eV (1% of ωB97M-V's).", "of_which_eV": {"zero-point": -0.06, "spin–orbit": 0.0}, "dissociation_energy_of_MnF2⁺_into_these_in_ωB97M-V_eV": 11.89}, {"dissociative attachment": "e⁻ + MnF2 → MnF⁻ + F", "eV": {"ωB97M-V": 4.25, "PBE0-D3(BJ)": 4.39, "r²SCAN-D4": 4.6, "B2GP-PLYP-D3(BJ)": 4.36, "CCSD(T)": 4.38}, "agreement": "They agree on its sign, and span 0.35 eV (8% of ωB97M-V's).", "of_which_eV": {"zero-point": -0.07, "spin–orbit": 0.0}, "dissociation_energy_of_MnF2⁻_into_these_in_ωB97M-V_eV": 5.49}, {"dissociative attachment": "e⁻ + MnF2 → MnF + F⁻", "eV": {"ωB97M-V": 2.25, "PBE0-D3(BJ)": 2.2, "r²SCAN-D4": 2.26, "B2GP-PLYP-D3(BJ)": 2.18, "CCSD(T)": 2.25}, "agreement": "They agree on its sign, and span 0.08 eV (4% of ωB97M-V's).", "of_which_eV": {"zero-point": -0.06, "spin–orbit": 0.0}, "dissociation_energy_of_MnF2⁻_into_these_in_ωB97M-V_eV": 3.49}, {"ion pair": "e⁻ + MnF2 → MnF⁺ + F⁻ + e⁻", "eV": {"ωB97M-V": 10.17, "PBE0-D3(BJ)": 10.25, "r²SCAN-D4": 10.39, "B2GP-PLYP-D3(BJ)": 10.17, "CCSD(T)": 10.3}, "agreement": "They agree on its sign, and span 0.22 eV (2% of ωB97M-V's).", "of_which_eV": {"zero-point": -0.05, "spin–orbit": 0.0}}]}], "notes": ["In ωB97M-V the lowest dissociative ionisation here is e⁻ + MnF2 → MnF⁺ + F + 2 e⁻, at 13.51 eV. It's the lowest in the other methods too.", "In ωB97M-V the lowest dissociative attachment here is e⁻ + MnF2 → MnF + F⁻, at 2.25 eV. It's the lowest in the other methods too."]}, "structures": [{"species": "MnF2", "spin": "sextet", "⟨S²⟩_in_ωB97M-V": 8.76, "in_ωB97X-D3(BJ)": {"parts": [{"part": "Mn", "count": 1, "Hirshfeld_charge_e": 0.69, "Hirshfeld_spin": 4.78}, {"part": "F", "count": 2, "distances_Å": {"Mn–F": 1.802}, "Hirshfeld_charge_e": -0.35, "Hirshfeld_spin": 0.11}], "angles_degrees": {"F–Mn–F": [180]}, "zero_point_energy_eV": 0.096, "harmonic_wavenumbers_cm⁻¹": "126 127 576 722", "atoms_Å": "Mn 0.000 0.000 0.000; F 1.685 -0.154 0.618; F -1.685 0.154 -0.618"}}, {"species": "MnF2⁺", "spin": "quintet", "⟨S²⟩_in_ωB97M-V": 6.05, "spins_relaxed": ["singlet", "triplet", "quintet", "septet"], "starts_relaxed": {"by the learned potential": 28, "by DFT": 10}, "in_ωB97X-D3(BJ)": {"parts": [{"part": "Mn", "count": 1, "Hirshfeld_charge_e": 1.19, "Hirshfeld_spin": 3.79}, {"part": "F", "count": 2, "distances_Å": {"Mn–F": 1.669}, "Hirshfeld_charge_e": -0.09, "Hirshfeld_spin": 0.1}], "angles_degrees": {"F–Mn–F": [109]}, "zero_point_energy_eV": 0.115, "harmonic_wavenumbers_cm⁻¹": "208 810 829", "atoms_Å": "Mn 0.000 0.000 0.000; F 0.956 -0.796 1.113; F -1.575 -0.523 0.175"}}, {"species": "MnF2⁻", "spin": "quintet", "⟨S²⟩_in_ωB97M-V": 6.29, "spins_relaxed": ["singlet", "triplet", "quintet", "septet"], "electronic_energies_of_other_low_spins_over_this_one_eV": {"septet": {"ωB97M-V": 0.62, "PBE0-D3(BJ)": 0.31, "r²SCAN-D4": 0.31, "B2GP-PLYP-D3(BJ)": 0.29}}, "starts_relaxed": {"by the learned potential": 28, "by DFT": 13}, "in_ωB97X-D3(BJ)": {"parts": [{"part": "Mn", "count": 1, "Hirshfeld_charge_e": -0.15, "Hirshfeld_spin": 3.89}, {"part": "F", "count": 2, "distances_Å": {"Mn–F": 1.848}, "Hirshfeld_charge_e": -0.43, "Hirshfeld_spin": 0.06}], "angles_degrees": {"F–Mn–F": [180]}, "zero_point_energy_eV": 0.083, "harmonic_wavenumbers_cm⁻¹": "120 120 488 614", "atoms_Å": "Mn 0.000 0.000 0.000; F -1.077 -1.044 -1.080; F 1.077 1.044 1.080"}}], "notes_on_the_results": {"doubts": ["In the reference determinant of CCSD(T), MnF2⁻ is a mixture of spins (⟨S²⟩ is 6.52, against 6.00 for a pure quintet), which makes CCSD(T) and B2GP-PLYP-D3(BJ) less sure.", "In the reference determinant of CCSD(T), MnF2⁻ at the neutral's structure is a mixture of spins (⟨S²⟩ is 6.49, against 6.00 for a pure quintet), which makes CCSD(T) and B2GP-PLYP-D3(BJ) less sure."]}, "run_times": ["ωB97X-D3(BJ) relaxations of a neutral species, with its vibrations, and its single points in four functionals and with spin–orbit coupling, and its ions at that structure, its Hartree–Fock orbitals and its dipole in small fields, in PySCF, 3 runs (1 to 3 atoms): 14 to 250 s each on 4 vCPUs (AMD EPYC).", "CCSD(T) in a quadruple-zeta basis, in PySCF, 9 runs (2 to 3 atoms): 39 to 266 s each on 8 vCPUs (AMD EPYC, Intel Xeon).", "search over the ions' shapes, conformers and spins, with the learned potential OrbMol-v2 (3 atoms): 21 s on 4 vCPUs (AMD EPYC).", "ωB97X-D3(BJ) relaxations of a cation, with its vibrations, and its single points in four functionals and with spin–orbit coupling, in PySCF, 3 runs (1 to 3 atoms): 10 to 188 s each on 4 vCPUs (AMD EPYC).", "ωB97X-D3(BJ) relaxations of an anion, with its vibrations, and its single points in four functionals and with spin–orbit coupling, in PySCF, 3 runs (1 to 3 atoms): 13 to 303 s each on 4 vCPUs (AMD EPYC).", "CCSD(T) in a quadruple-zeta basis, in PySCF, 3 runs (1 atoms): 7 to 8 s each on 4 vCPUs (AMD EPYC)."]}